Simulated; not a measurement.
{"formula": "Rb2SnCl4F2", "space_group": "C2/m", "property": "Mössbauer parameters", "of": {"nucleus": "119Sn"}, "method": {"name": "r²SCAN+rVV10", "program": "dft", "known_error": "In our tests its isomer shifts missed 27 measured ones by 0.12 mm/s on average, and its splittings were typically a quarter off, and too large for tin(II)."}, "notes": ["The parameters are for atoms at rest. Velocities are for the γ ray of 23.87 keV. The splitting has the sign of eQVzz, for the excited level's tabulated quadrupole moment Q of −132 mb (Stone, IAEA, INDC(NDS)-0833, 2021).", "The isomer shift is against CaSnO₃ or SnO₂, from the density at the nucleus by a straight line that is fitted to the measured shifts of 27 sites. How well it ranks similar crystals hasn't been tested.", "Spin–orbit coupling is left out, which can move the gradients at and beside Sn. In our tests it moved some heavy elements' by next to nothing, and Bi's in Bi₂Se₃ by over half.", "The remaining notes are on the crystal's structure and ground state.", "The gap of a halide in r²SCAN+rVV10 is typically 25 to 35% too narrow, by our tests."], "structure": {"cell": {"a": 11.274, "b": 7.011, "c": 5.647, "beta": 101.52}, "sites": [["Rb", "4i", 0.3305, 0, 0.6745], ["Sn", "2a", 0, 0, 0], ["Cl", "8j", 0.0967, 0.2485, 0.8032], ["F", "4i", 0.1419, 0, 0.2708]], "relaxed_in": "r²SCAN+rVV10", "starting_structure": "a calculated one from the Alexandria database"}, "values": {"sites": {"Sn": {"isomer_shift_mm_per_s": 0.32, "quadrupole_splitting_mm_per_s": 0.41, "Vzz_1e21_V_per_m2": -4.94, "asymmetry": 0.09, "Vzz_axis": "towards a neighbouring F"}}}, "ground_state": {"method": "r²SCAN+rVV10", "program": "dft", "energy_above_hull_meV_per_atom": 34, "magnetic_order": "none"}, "notes_on_the_results": {"notes": ["By Löwdin's projections, Sn's valence shell holds 0.92 s and 1.58 p electrons, of which the p orbital along the axis of Vzz holds 0.43 electrons, and the two across it 0.57 each on average. These counts move charge from anions to cations, so they compare only between sites with like neighbours, and to about 0.03 electron. In our tests an imbalance of under 0.2 electron followed the gradient poorly. In a few test crystals an s electron was worth about +3.6 mm/s of shift, and a p electron −0.4."]}, "run_times": {"this_property": ["r²SCAN+rVV10 single point with electric field gradients (9 atoms, 192 k-points): 15 s on 4 vCPUs (Intel Xeon).", "r²SCAN+rVV10 single point (9 atoms, 192 k-points): 21 s on 4 vCPUs (Intel Xeon).", "Together these used 2.4 vCPU-minutes."]}}